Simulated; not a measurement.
{"formula": "Mg5Te4Se", "space_group": "P3m1", "property": "orbital make-up of the electronic states", "method": {"name": "r²SCAN+rVV10, with Löwdin's projections of the states", "program": "our DFT code", "known_error": "In our tests on 61 crystals, our DFT code and VASP agreed within 0.05 eV on a centre and 1 point on a share nine times in ten, but another choice of orbitals often changes a share by 10 to 60% of itself, and typically moves a centre by 0.1 eV, or by 0.3 for an early metal's d and 0.7 for a metal's p."}, "notes": ["Our DFT code projects the states on free atoms' orbitals, made orthogonal by Löwdin's method, and our own script averages over energy, so counts and shares are approximate.", "A shell's centre is the mean energy of the middle 80% of its filled states, over all its element's atoms, and its marks are the means around their 10% and 90% points. Its count includes its share of the bonds, so a formally empty shell has one too.", "Energies are from the valence-band top, and states are counted down to −17 eV. A shell may have gaps between its marks, so its centre is a mean and needn't be a level. Weight in a distant band can pull a mark far out, and the centre too.", "The shares of the highest filled and the lowest empty state are means over any states that are degenerate with them. Those within 0.3 eV can differ, since a flatter band nearby can outweigh that state.", "These states are calculated without spin–orbit coupling, which would split Se 4p and Te 5p.", "The remaining notes are on the crystal's structure and ground state.", "The gap in r²SCAN+rVV10 is typically 20 to 30% too narrow, by our tests.", "With spin–orbit coupling a gap in r²SCAN+rVV10 is usually too narrow, so it needn't be nearer the real one than the gap without."], "caution": "Some of these results are doubtful; see the notes after them.", "structure": {"cell": {"a": 4.49, "c": 36.491}, "sites": [["Mg", "1a", 0, 0, 0], ["Mg", "1a", 0, 0, 0.1911], ["Mg", "1a", 0, 0, 0.3821], ["Mg", "1a", 0, 0, 0.5881], ["Mg", "1a", 0, 0, 0.794], ["Mg", "1b", "1/3", "2/3", 0.0878], ["Mg", "1b", "1/3", "2/3", 0.2788], ["Mg", "1b", "1/3", "2/3", 0.4851], ["Mg", "1b", "1/3", "2/3", 0.691], ["Mg", "1b", "1/3", "2/3", 0.897], ["Te", "1a", 0, 0, 0.1145], ["Te", "1a", 0, 0, 0.3056], ["Te", "1a", 0, 0, 0.5115], ["Te", "1a", 0, 0, 0.7175], ["Te", "1a", 0, 0, 0.9234], ["Te", "1b", "1/3", "2/3", 0.4085], ["Te", "1b", "1/3", "2/3", 0.6145], ["Te", "1b", "1/3", "2/3", 0.8205], ["Se", "1b", "1/3", "2/3", 0.0175], ["Se", "1b", "1/3", "2/3", 0.2086]], "relaxed_in": "r²SCAN+rVV10", "starting_structure": "a calculated one from the Alexandria database"}, "values": {"filled_shells": {"Te 5s": {"electrons_per_atom": 1.9, "centre_eV": -10.06, "lower_mark_eV": -10.4, "upper_mark_eV": -9.4}, "Te 5p": {"electrons_per_atom": 5.4, "centre_eV": -1.56, "lower_mark_eV": -3.1, "upper_mark_eV": -0.6}, "Se 4p": {"electrons_per_atom": 5.4, "centre_eV": -2.14, "lower_mark_eV": -3.4, "upper_mark_eV": -1.0}}, "shares_within_0.3_eV_of_the_valence_band_top_percent": {"Te 5p": 95, "Se 4p": 2, "the rest": 2}, "shares_within_0.3_eV_of_the_conduction_band_bottom_percent": {"Te 5s": 6, "Te 5p": 6, "Se 4p": 3, "the rest": 86}, "shares_of_the_highest_filled_state_percent": {"Te 5p": 98, "Se 4p": 1, "the rest": 2}, "shares_of_the_lowest_empty_state_percent": {"Te 5s": 7, "Te 5p": 5, "Se 4p": 1, "the rest": 87}}, "ground_state": {"method": "r²SCAN+rVV10", "program": "our DFT code", "energy_above_hull_meV_per_atom": 19, "magnetic_order": "none"}, "notes_on_the_results": {"notes": ["The rest of the states lies in shells that aren't named, such as most elements' outer s, or in no orbital, as between the atoms. At the conduction-band bottom it is so large that the named shells are a poor description. Most metals' empty p shells aren't projected on, so their neighbours' counts and shares take in part of that weight."]}, "run_times": {"this_property": ["Our DFT code, r²SCAN+rVV10 single point with density of states (20 atoms, 147 k-points, 588-point k-mesh for the density of states): 96 s on 16 vCPUs (AMD EPYC)."]}}